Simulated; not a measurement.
{"formula": "Mg3Pd4Zn", "space_group": "I4/mmm", "property": "orbital make-up of the electronic states", "method": {"name": "r²SCAN, with Löwdin's projections of the states", "program": "our DFT code", "known_error": "In our tests on 61 crystals, our DFT code and VASP agreed within 0.05 eV on a centre and 1 point on a share nine times in ten, but another choice of orbitals often changes a share by 10 to 60% of itself, and typically moves a centre by 0.1 eV, or by 0.3 for an early metal's d and 0.7 for a metal's p."}, "notes": ["Our DFT code projects the states on free atoms' orbitals, made orthogonal by Löwdin's method, and our own script averages over energy, so counts and shares are approximate.", "A shell's centre is the mean energy of the middle 80% of its filled states, over all its element's atoms, and its marks are the means around their 10% and 90% points. Its count includes its share of the bonds, so a formally empty shell has one too.", "In our tests against measurement (in arXiv:1505.05245 and arXiv:2007.11150), r²SCAN put the d states of Zn and Cd 1.6 to 3.2 eV too high.", "Energies are from the Fermi level, and states are counted down to −12 eV, or −17 for Zn 3d. A shell may have gaps between its marks, so its centre is a mean and needn't be a level. Weight in a distant band can pull a mark far out, and the centre too.", "Densities of states are of both spins, and are converged to about 5%, except beside narrow peaks and in dips. Those at the Fermi level are averaged over about 0.1 eV, so beside a steep edge they take in its tail."], "caution": "Some of these results are doubtful; see the notes after them.", "structure": {"cell": {"a": 4.489, "c": 12.043}, "sites": [["Mg", "2a", 0, 0, 0], ["Mg", "4e", 0, 0, 0.2529], ["Pd", "8g", 0, 0.5, 0.122], ["Zn", "2b", 0, 0, 0.5]], "relaxed_in": "r²SCAN", "starting_structure": "a calculated one from the Alexandria database"}, "values": {"filled_shells": {"Pd 4d": {"electrons_per_atom": 9.6, "centre_eV": -3.31, "lower_mark_eV": -4.7, "upper_mark_eV": -2.2}, "Zn 3d": {"electrons_per_atom": 10.0, "centre_eV": -7.36, "lower_mark_eV": -7.4, "upper_mark_eV": -6.9}}, "states_at_the_fermi_level_per_eV_per_atom": 0.31, "mean_states_per_eV_per_atom_in_ranges_from_the_fermi_level": {"−1.5 to 0 eV": 0.24, "−0.3 to 0 eV": 0.31, "0 to 0.3 eV": 0.36, "0 to 1.5 eV": 0.31}, "shares_at_the_fermi_level_percent": {"Pd 4d": 26, "the rest": 74}, "states_at_the_fermi_level_per_eV_per_atom_of_its_element": {"Pd 4d": 0.16, "Zn 3d": 0.006}}, "ground_state": {"method": "r²SCAN", "program": "our DFT code", "energy_above_hull_meV_per_atom": 7, "magnetic_order": "none"}, "notes_on_the_results": {"notes": ["Within 1.5 eV of the Fermi level the density of states, per eV and atom and averaged over about 0.1 eV, is highest (0.38) at +0.20 eV. Within 1.5 eV of the Fermi level it is lowest (0.17) at −0.70 eV.", "The rest of the states lies in shells that aren't named, such as most elements' outer s, or in no orbital, as between the atoms. At the Fermi level it is so large that the named shells are a poor description. Most metals' empty p shells aren't projected on, so their neighbours' counts and shares take in part of that weight."]}, "run_times": {"this_property": ["Our DFT code, r²SCAN single point with density of states (8 atoms, 9×9×9 k-mesh, 16×16×16 k-mesh for the density of states): 15 s on 16 vCPUs (AMD EPYC)."]}}